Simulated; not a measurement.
{"formula": "Ag3MnCr2Se6", "space_group": "C2/m", "property": "Bader charges", "method": {"name": "r²SCAN, with Bader's analysis of the density", "program": "our DFT code", "known_error": "In our tests on over 100 crystals, our DFT code's and VASP's mean charges of an element differed by 0.01 e in the median, and by about 0.3 e at most, in perchlorates, where our DFT code's match a calculation with all the electrons."}, "notes": ["A Bader charge is not an oxidation state: in a salt it's usually smaller, and in an alloy it also counts how the atoms share the space.", "Our own script averages the atoms' charges, and gives any maximum of the density on a bond between two like atoms of a non-metal or metalloid to those atoms.", "Electrons between the atoms, as in an electride, count as an atom's unless the density has a maximum there.", "The remaining notes are on the crystal's structure and ground state.", "Without a U, r²SCAN can turn an insulating sulfide or selenide with moments into a metal, as r²SCAN did GaV₄S₈ in our tests, though most such metals had no gap in HSE06 either.", "r²SCAN can give a metal moments that are too large, or that the real one lacks, and can choose the wrong order."], "structure": {"cell": {"a": 6.491, "b": 11.236, "c": 6.931, "beta": 108.56}, "sites": [["Ag", "2a", 0, 0, 0], ["Ag", "4g", 0, 0.3309, 0], ["Mn", "2d", 0, 0.5, 0.5], ["Cr", "4h", 0, 0.1663, 0.5], ["Se", "4i", 0.2328, 0, 0.7199], ["Se", "8j", 0.242, 0.3305, 0.7142]], "relaxed_in": "r²SCAN", "starting_structure": "a calculated one from the Alexandria database"}, "values": {"mean_charges_e": {"Ag": 0.45, "Mn": 1.19, "Cr": 1.25, "Se": -0.84}, "mean_basin_volumes_Å3": {"Ag": 19.1, "Mn": 11.6, "Cr": 10.9, "Se": 24.8}}, "ground_state": {"method": "r²SCAN", "program": "our DFT code", "energy_above_hull_meV_per_atom": 45, "magnetic_order": "ferromagnetic"}, "run_times": {"this_property": ["Our DFT code, r²SCAN single point with Bader charges (12 atoms, 450 k-points, spin-polarised): 2.0 min on 16 vCPUs (Intel Xeon)."]}}